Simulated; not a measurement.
{"step": "Cu(hfac)(vtms)* + H* → Cu(vtms)* + Hhfac*", "abbreviations": {"vtms": "vinyltrimethylsilane, SiC5H12", "Hhfac": "hexafluoroacetylacetone (enol), C5H2O2F6", "hfac": "hexafluoroacetylacetonate, C5HO2F6"}, "face": "η₂-CuAl(001)", "about": "Part of a network of reactions for the thermal atomic layer deposition of CuAl on itself. The slab was cut from the crystal at rev-vdW-DF2's lattice (a = 12.064, b = 4.085, c = 6.914 Å), and is 11.3 Å thick, with its lowest 70% of atoms held and Al and Cu outermost. That cell is monoclinic, with β = 124.9°. In rev-vdW-DF2 it had the lowest surface energy of 43 endings of 6 low-index faces that aren't polar, each in its smallest cell, at chemical potentials midway between those of the film's equilibria with its two neighbouring solids. In rev-vdW-DF2's tests of this slab with Cl, CO and an adatom, a finer k-mesh than the energies' moved an energy of adsorption by up to 0.02 eV (1.6%), a wider cell (where the site was the same) by 0.01 eV (1.1%), and more held layers by 0.05 eV (3.6%), where the percentages are of those energies' mean size. The film is taken to be this form of the crystal, though it may grow in another, or be amorphous.", "method": "Plane-wave PAW DFT in our DFT code. rev-vdW-DF2 made the structures and vibrations, from starts that learned potentials proposed, and r²SCAN+rVV10, optB88-vdW and RPBE are single points on those structures. optB88-vdW is close kin to rev-vdW-DF2, so their agreement shows little, and RPBE has no dispersion, so it binds large fragments too weakly. A star marks what is adsorbed. Each fragment is alone in its cell on a clean face, where a film that grows is crowded and rough. Energies are electronic, with no zero-point energy unless they say so. The slab is Al72Cu66, with its lowest 96 atoms held, in a cell of 1.48 nm² by 30 Å, with a dipole correction. Its k-mesh is 2×2 shifted for structures and 3×3 shifted for energies, which are extrapolated from a Gaussian smearing of 0.2 eV. Each energy had a search for lower electronic states. rev-vdW-DF2's also tested for a magnet, and the other methods have spin only where it found one. Wavenumbers are with the slab held still, so by the reduced mass the stretch of a bond to one of its atoms is too low, by up to about half where that atom is much the lighter. Reactants and products are each at their lowest found, and apart, from runs that aren't among those timed here. For a metal complex that any cycle doses, a whole silane, H2, O2, O3 and N2O, that is only among the forms in which it lands from the gas. Atoms count as bonded within 1.22 times the sum of their covalent radii plus 0.1 Å, and hollows of different stacking aren't told apart.", "search": "The learned potential PET-MAD began 64 scans, and refined the lowest. Another learned potential climbed from 32 copies of the lowest tops. DFT tried 2 of the lowest paths, and a lower one may exist. Moves between sites and conformers are taken to be faster than the step. One calculator jumped between all these structures, which is the likely cause of any warning on its trajectory's energy.", "known_errors": ["Against 15 barriers of small molecules on Ru, Rh, Ir and NiAl, derived from measurements (three are those of functionals that match molecular beams, one of them RPBE), the mean absolute error was 0.41 eV (46% of the mean size) in rev-vdW-DF2, 0.50 (55%) in r²SCAN+rVV10, 0.35 (39%) in optB88-vdW and 0.16 (18%) in RPBE. On average rev-vdW-DF2 put the 7 from the gas 0.56 eV (77%) too low, the 5 splittings on the surface 0.29 eV (31%) too low and the 3 recombinations 0.28 eV (22%) too high. In rev-vdW-DF2, 29 differences between them of over 0.2 eV (0.87 on average) were 58% off, and 86% had the right sign. So rev-vdW-DF2 missed our pass mark (0.2 eV and 25%, with differences under 50% off and 85% right in sign). RPBE met it. Trends between faces are barely tested. No measured case had a halogen, a precursor or a large ligand, or was on Mo or a silicide.", "In all 26 whole reactions that were checked against tabulated enthalpies (of metal halides, carbonyls and RuO₄), all four methods put the way from the gaseous precursor to the film too far uphill, by a mean 1.6 to 1.9 eV a molecule (47% to 57% of the mean size). Their spread doesn't show this error, and how it's shared among the steps is unknown.", "A random 162 steps were searched again on PET-MAD alone, about three times as hard and from another seed. In rev-vdW-DF2 its top was over 0.1 eV lower (about 14% of a typical barrier) in 24, and that much higher in 11. Only 10 of the lower ones were converged saddles that lead to the products, and those were at most 0.5 eV lower.", "As a test of the program alone, VASP made r²SCAN+rVV10 single points on the same structures for 1099 steps of smaller fragments without spin. Its barriers differed from our DFT code's by a mean 0.004 eV (0.6% of their mean size), and by at most 0.03."], "outcome": "The top is a saddle that was converged on DFT's forces, with a negative curvature along its mode. DFT relaxations from its two sides gave the structures before and after it. Those could stop at 0.05 eV/Å, so either may be a shelf and no true minimum. It's the highest point of a path of several stages, not all of which DFT followed.", "top_above_the_reactants_eV": {"rev-vdW-DF2": 1.43, "r²SCAN+rVV10": 1.43, "optB88-vdW": 1.58, "RPBE": 1.47, "range": "0.15 eV, 10% of their mean size (0.15 eV without RPBE)"}, "reaction_energy_eV": {"rev-vdW-DF2": -0.09, "r²SCAN+rVV10": -0.13, "optB88-vdW": 0.14, "RPBE": -0.32, "range": "0.46 eV, 271% of their mean size (0.27 eV without RPBE)", "signs": "differ"}, "rates": {"about": "By transition-state theory, at kT/h over the highest in free energy of the top and the two sides, with no tunnelling, diffusion or count of equivalent paths. Where two fragments meet, a constant is per site, and is to be multiplied by both coverages. The adsorbate's atoms vibrate harmonically on a rigid slab, with imaginary modes and those under 50 cm⁻¹ raised to that, which understates the entropy of what is loosely bound.", "°C": [200, 300, 400], "forward": {"rev-vdW-DF2_zero_point_change_to_the_top_eV": -0.06, "rev-vdW-DF2_prefactor_over_the_top_at_300_°C_per_s": "3.8e+12", "log10_rate_constant_per_s": {"rev-vdW-DF2": [-2.0, 0.6, 2.4], "r²SCAN+rVV10": [-2.0, 0.6, 2.4], "optB88-vdW": [-3.7, -0.8, 1.2], "RPBE": [-2.5, 0.2, 2.0], "range": [1.7, 1.4, 1.2], "range_without_RPBE": [1.7, 1.4, 1.2]}}, "backward": {"rev-vdW-DF2_zero_point_change_to_the_top_eV": -0.16, "rev-vdW-DF2_prefactor_over_the_top_at_300_°C_per_s": "2.1e+13", "log10_rate_constant_per_s": {"rev-vdW-DF2": [-1.2, 1.4, 3.3], "r²SCAN+rVV10": [-1.6, 1.1, 3.0], "optB88-vdW": [-0.4, 2.1, 3.8], "RPBE": [-4.1, -1.0, 1.2], "range": [3.7, 3.1, 2.6], "range_without_RPBE": [1.2, 1.0, 0.8]}}}, "in_rev-vdW-DF2": {"apart": {"Cu(hfac)(vtms)*": "Cu to 3 Al and 2 Cu; O to 1 Al (×2); C to 1 Al", "H*": "H to 1 Al", "Cu(vtms)*": "Cu to 3 Al and 2 Cu; C to 1 Al (×2)", "Hhfac*": "O to 1 Al (×2); C to 1 Al"}, "along_the_path": {"before": {"eV_against_the_top_on_the_structures_mesh": -1.02, "parting_Cu1–O20_Å": 2.15, "forming_O25–H34_Å": 3.21, "bonded": "Cu to 3 Al and 2 Cu; O to 1 Al (×2); C to 1 Al; H to 1 Al and 1 Cu"}, "top": {"eV_against_the_top_on_the_structures_mesh": 0.0, "parting_Cu1–O20_Å": 2.11, "forming_O25–H34_Å": 1.36, "bonded": "Cu to 2 Al and 2 Cu; O to 1 Al (×2); C to 1 Al; H to 1 Al and 1 Cu"}, "after": {"eV_against_the_top_on_the_structures_mesh": -0.42, "parting_Cu1–O20_Å": 2.15, "forming_O25–H34_Å": 1.0, "bonded": "Cu to 3 Al and 2 Cu; O to 1 Al (×2); C to 1 Al"}}, "at_the_top": {"bonds_to_the_slab_Å": {"Cu1–Cu(s)": [2.45, 2.72], "Cu1–Al(s)": [2.53, 2.72], "O20–Al(s)": [1.84], "C24–Al(s)": [2.15], "O25–Al(s)": [1.91], "H34–Cu(s)": [1.76], "H34–Al(s)": [1.99]}, "own_bonds_Å": {"Cu1–C2": 2.16, "Cu1–C5": 2.19, "C2–C5": 1.38, "C5–Si7": 1.91, "Si7–C8": 1.88, "Si7–C12": 1.88, "Si7–C16": 1.88, "Cu1–O20": 2.11, "O20–C21": 1.36, "C21–C22": 1.35, "C22–C24": 1.49, "C24–O25": 1.44, "C24–C26": 1.52, "C26–F27": 1.36, "C26–F28": 1.38, "C26–F29": 1.36, "C21–C30": 1.51, "C30–F31": 1.37, "C30–F32": 1.35, "C30–F33": 1.36}, "bader_charge_e": -2.06, "bader_charges_e": {"Cu1": 0.14, "C2": -0.11, "C5": -0.72, "Si7": 2.78, "C8": -0.72, "C12": -0.7, "C16": -0.72, "O20": -1.34, "C21": 0.55, "C22": -0.02, "C24": 0.01, "O25": -1.16, "C26": 1.67, "F27": -0.64, "F28": -0.67, "F29": -0.62, "C30": 1.7, "F31": -0.63, "F32": -0.63, "F33": -0.64}, "work_function_eV": {"clean": 4.1, "with_it": 4.17}, "d_band_centre_of_the_bonded_atoms_when_clean_eV": -3.58, "largest_move_of_a_slab_atom_Å": 0.35, "wavenumbers_cm-1": "1148i 33 38 41 50 56 62 68 70 73 79 84 97 110 120 137 145 155 156 161 171 173 179 207 212 212 227 234 261 269 298 300 324 340 358 364 399 450 466 493 510 544 555 575 577 595 634 641 655 672 678 683 688 711 747 751 780 825 834 838 846 857 937 945 967 985 1006 1022 1036 1074 1091 1101 1129 1173 1218 1236 1238 1244 1245 1342 1352 1388 1396 1400 1407 1412 1417 1503 1630 2914 2919 2948 2981 2984 2986 3011 3013 3016 3023 3029 3093 3096", "structure_Å": "Cu1 0.00 0.00 1.52; C2 -0.77 0.25 3.52; H3 -1.66 0.85 3.33; H4 0.03 0.75 4.07; C5 -0.73 -1.10 3.26; H6 -1.64 -1.54 2.84; Si7 0.52 -2.34 4.00; C8 -0.30 -4.02 3.90; H9 -0.50 -4.30 2.85; H10 0.34 -4.80 4.34; H11 -1.27 -4.04 4.44; C12 0.81 -1.84 5.79; H13 -0.14 -1.84 6.36; H14 1.50 -2.55 6.28; H15 1.25 -0.84 5.86; C16 2.16 -2.39 3.09; H17 2.59 -1.39 2.94; H18 2.89 -2.99 3.66; H19 2.03 -2.87 2.10; O20 1.71 1.19 1.86; C21 1.99 2.21 2.71; C22 1.40 3.42 2.79; H23 1.84 4.09 3.53; C24 0.24 4.01 2.06; O25 -0.78 3.03 1.76; C26 -0.40 5.05 2.97; F27 0.49 6.02 3.30; F28 -1.47 5.68 2.38; F29 -0.88 4.54 4.13; C30 3.09 1.85 3.68; F31 2.69 0.84 4.51; F32 3.49 2.88 4.46; F33 4.21 1.38 3.04; H34 -1.84 3.61 1.13; Cu(s) 0.26 0.35 -1.17; Al(s) -1.02 2.10 0.11; Al(s) 0.13 -1.91 -0.14; Cu(s) -1.87 -0.34 -0.02; Al(s) 2.45 1.11 0.17; Al(s) 1.06 4.85 0.26; Cu(s) -3.15 3.49 -0.04"}}, "notes": ["Whatever has over nine atoms other than H is in a wider cell than the rest. Each energy is taken against its own cell's clean slab."], "run_times": ["a search for a fragment's poses with the learned potential PET-MAD (171 atoms): 3,169 s on 16 vCPUs (AMD EPYC).", "a search for a step's saddles with the learned potential PET-MAD (172 atoms): 8,324 s on 16 vCPUs (AMD EPYC).", "rev-vdW-DF2 search for a saddle and its ends in our DFT code, with the learned potential PET-MAD choosing the steps, 2 runs (172 atoms): 3,187 to 8,178 s each on 16 vCPUs (Intel Xeon).", "rev-vdW-DF2 relaxation of a slab in our DFT code (138 atoms): 83 s on 16 vCPUs (AMD EPYC).", "rev-vdW-DF2 single point on a slab in our DFT code, with a search for lower electronic states, 2 runs (138 atoms): 58 to 892 s each on 16 vCPUs (AMD EPYC, Intel Xeon).", "r²SCAN+rVV10 single point on a slab in our DFT code, with a search for lower electronic states, 2 runs (138 to 172 atoms): 311 to 554 s each on 16 vCPUs (AMD EPYC).", "optB88-vdW single point on a slab in our DFT code, with a search for lower electronic states, 2 runs (138 to 172 atoms): 96 to 238 s each on 16 vCPUs (AMD EPYC, Intel Xeon).", "RPBE single point on a slab in our DFT code, with a search for lower electronic states, 2 runs (138 to 172 atoms): 166 to 298 s each on 16 vCPUs (Intel Xeon).", "searches for saddles and their ends with a learned potential, and not DFT (172 atoms): 23 s on one shared H100.", "a run of our DFT code that needed more memory (172 atoms): 688 s on 16 vCPUs (AMD EPYC).", "rev-vdW-DF2 single point on a slab in our DFT code, with a search for lower electronic states (172 atoms): 621 s on 32 vCPUs (Intel Xeon).", "rev-vdW-DF2 force constants of an adsorbate by finite differences in our DFT code, 6 runs (172 atoms): 961 to 2,783 s each on 16 vCPUs (AMD EPYC, Intel Xeon)."]}